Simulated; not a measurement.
{"material": "amorphous Ta₅₇La₄₃ oxide", "family": "optical oxide films and glasses", "design": {"base": "Ta", "second": "La", "second_percent": 43, "third": null, "third_percent": 0, "fourth": null, "fourth_percent": 0}, "nominal_atomic_percent": {"La": 14.01, "O": 67.43, "Ta": 18.57}, "method": "One cell of this glass, which learned potentials quenched from the melt and DFT then relaxed. One cell's values scatter about the glass's. Springs kept the hot anions from pairing. So fast a quench leaves more disorder than a real glass has, and the composition may really crystallise or unmix. VASP then calculated the cells in r²SCAN+rVV10 at one k-point, without spin. A cell counts as relaxed if no force is over 0.15 eV/Å. A learned potential proposes how the ions follow a strain or a field, and directions in which it slides are pinned. That can leave one cell's modulus a fifth too high. The moduli are Voigt's averages, an upper bound. Neighbours are counted within 1.32 times the cation's usual distance to its three nearest anions, and their means are over the cations. The mean bond length averages each kind of bond's median. The formation energy is from the elements' crystals and molecules, whose runs had their own cutoff and k-meshes, with no correction. The electrons' responses are plain r²SCAN's. The spectrum is of independent electrons on a finer mesh, with the empty bands raised by HSE06's shift. Tauc's line is fitted where α is 30,000 to 200,000 per cm, and no gap is given where it ends well below the cells' lowest transitions. The index is at 633 nm, from ε∞ in a finite field, with that spectrum's dispersion.", "check_against_measurements": {"summary": "Against measurements on dense films and bulk glasses of oxides and oxynitrides, this method's mean error, and its root-mean-square error in a change, were: density 1% low and 5% (45 cases); Young's modulus 18% low and 21% (29 cases); index 1% high and 3% (34 cases); dielectric constant κ 3% low and 37% (76 cases); Tauc gap 13% low and 23% (31 cases, and 1 with no value). Over amorphous materials of all sorts, they were 1% high and 2% for 50 bond lengths, and 1% high and 13% for 53 coordination numbers. No formation energy or thermal conductivity was compared.", "properties": {"density": {"bar": "met", "least_change_taken_as_resolved": "12%"}, "Young's modulus": {"bar": "missed, with an error in a change of 21% (23% among films), against a bar of 11% and 64% for predicting no change", "least_change_taken_as_resolved": "26%"}, "refractive index": {"bar": "missed, with an error in a change of 4.1% among films, against a bar of 3.5% and 19% for predicting no change", "least_change_taken_as_resolved": "7%"}, "dielectric constant κ": {"bar": "missed, with an error in a change of 37% (45% among films), against a bar of 15% and 90% for predicting no change", "least_change_taken_as_resolved": "57%"}, "Tauc gap": {"bar": "missed, with an error in a change of 23%, against a bar of 9% and 39% for predicting no change", "least_change_taken_as_resolved": "26%"}, "mean bond length": {"bar": "missed, with an error in a change of 2.7% among films, against a bar of 2% and 22% for predicting no change", "least_change_taken_as_resolved": "4%"}, "mean coordination number": {"bar": "missed, with an error in a change of 13% (15% among films), against a bar of 10% and 69% for predicting no change", "least_change_taken_as_resolved": "17%"}}}, "known_limit": "In the comparison with measurements, five of nine films with much La or Zr had a calculated κ of 1.6 to 1.8 times the measured one, though two of LaLuO₃ had a third too little. So a rise in κ that comes from adding either may not be real.", "atoms_in_the_cell": {"La": 13, "O": 67, "Ta": 19}, "density_g_per_cm3": 7.264, "youngs_modulus_gpa": 85.373, "mean_coordination": 6.562, "mean_bond_length_angstrom": 2.226, "formation_energy_ev_per_atom": -3.371, "static_dielectric_constant": 19.84, "refractive_index": 2.062, "tauc_gap_ev": 4.959, "bulk_modulus_gpa": 78.893, "shear_modulus_gpa": 32.347, "electronic_dielectric_constant": 4.102, "hse06_gap_between_levels_at_gamma_ev": 4.805, "failures": [], "structure_from_the_learned_potential": {"cubic_cell_side_angstrom": 11.481, "positions_angstrom": {"La": [[5.878, 8.751, 10.281], [3.6, 2.294, 5.038], [5.998, 10.759, 3.011], [5.642, 5.905, 2.079], [0.693, 10.44, 2.834], [1.103, 5.926, 2.336], [7.561, 4.492, 10.184], [9.369, 1.802, 6.59], [2.377, 7.963, 7.552], [6.725, 7.567, 5.239], [2.206, 2.839, 0.171], [10.702, 10.224, 8.214], [3.864, 0.183, 8.337]], "O": [[11.007, 4.19, 2.808], [10.054, 6.454, 2.037], [3.696, 10.056, 10.281], [3.598, 6.561, 9.124], [1.518, 10.062, 0.675], [3.448, 4.31, 10.211], [5.848, 4.477, 3.99], [9.079, 8.492, 4.676], [5.18, 1.611, 3.524], [3.418, 5.246, 1.309], [10.784, 1.119, 8.498], [11.259, 3.442, 7.184], [10.483, 8.986, 1.275], [9.476, 5.43, 9.124], [11.048, 6.995, 10.917], [7.724, 5.355, 0.941], [4.666, 3.589, 6.754], [11.375, 1.464, 2.061], [5.473, 9.911, 8.265], [10.252, 2.033, 4.336], [11.227, 8.023, 3.605], [1.907, 9.611, 4.779], [2.75, 7.043, 3.488], [9.414, 6.626, 6.468], [8.998, 0.605, 0.875], [4.101, 8.199, 5.812], [6.99, 5.668, 6.728], [6.521, 10.055, 5.246], [7.624, 0.998, 3.311], [3.367, 10.045, 2.649], [2.261, 3.63, 7.974], [1.244, 5.183, 11.426], [8.098, 9.422, 1.868], [10.667, 10.241, 10.676], [3.465, 0.846, 0.717], [2.071, 10.31, 7.559], [7.878, 9.971, 10.582], [5.656, 4.451, 8.779], [2.869, 5.66, 6.785], [8.534, 3.186, 2.511], [1.436, 3.608, 5.087], [8.583, 11.117, 7.315], [1.014, 8.791, 9.418], [5.341, 10.058, 0.851], [1.513, 0.988, 4.197], [7.21, 6.734, 9.576], [1.838, 1.419, 7.002], [0.115, 8.542, 6.682], [7.762, 7.001, 3.094], [3.631, 0.172, 5.784], [9.962, 4.265, 11.465], [9.627, 8.255, 8.886], [0.409, 6.049, 5.419], [0.647, 5.812, 8.394], [7.435, 8.454, 7.31], [2.085, 1.349, 9.712], [7.38, 2.901, 5.417], [0.36, 3.425, 9.896], [6.004, 3.447, 1.576], [5.997, 0.754, 7.19], [9.92, 10.907, 3.234], [11.29, 11.305, 6.066], [2.053, 7.586, 0.302], [4.861, 6.932, 0.021], [5.291, 8.282, 3.383], [1.996, 3.283, 2.503], [7.884, 3.188, 8.05]], "Ta": [[1.675, 11.211, 5.919], [8.482, 7.086, 8.185], [0.455, 8.685, 11.131], [9.348, 4.713, 1.646], [0.558, 2.616, 3.497], [3.493, 10.521, 0.616], [6.614, 3.866, 6.848], [9.248, 8.119, 2.781], [11.218, 5.302, 9.986], [3.167, 6.128, 11.165], [6.793, 10.58, 7.026], [9.124, 10.291, 0.369], [6.558, 2.89, 3.223], [3.523, 8.573, 4.07], [10.701, 7.564, 5.462], [0.853, 2.14, 8.532], [3.828, 4.749, 8.333], [9.44, 1.127, 2.778], [1.104, 4.702, 6.638]]}}, "structure_relaxed_by_dft": {"cubic_cell_side_angstrom": 11.302, "positions_angstrom": {"La": [[5.851, 8.531, 10.035], [3.686, 2.625, 4.517], [6.233, 10.406, 2.826], [5.379, 6.037, 2.105], [0.755, 10.271, 2.932], [1.175, 5.806, 2.522], [7.319, 4.233, 10.22], [8.901, 1.72, 6.533], [2.827, 8.13, 7.586], [7.021, 7.467, 5.266], [1.84, 2.62, 0.2], [10.714, 10.118, 8.126], [3.859, 0.406, 8.589]], "O": [[10.701, 4.19, 2.997], [10.263, 6.43, 1.795], [3.627, 9.65, 10.187], [3.554, 6.353, 9.06], [1.657, 10.015, 0.797], [3.096, 4.112, 10.029], [5.476, 3.997, 3.337], [9.004, 8.582, 4.384], [5.008, 1.339, 3.003], [3.428, 5.008, 1.299], [10.1, 1.189, 8.643], [10.81, 3.505, 7.056], [10.508, 8.932, 1.219], [9.276, 5.358, 8.995], [10.899, 7.035, 10.66], [7.312, 5.246, 1.081], [4.493, 3.854, 6.447], [11.207, 1.624, 1.933], [5.022, 9.725, 8.054], [10.074, 1.828, 4.281], [0.008, 8.004, 3.507], [2.45, 9.593, 4.899], [3.054, 6.953, 3.381], [9.291, 7.128, 6.409], [8.78, 0.68, 0.687], [4.448, 7.83, 5.739], [7.077, 5.631, 6.777], [6.259, 9.979, 5.24], [7.518, 0.996, 3.172], [3.674, 9.88, 2.601], [2.052, 3.383, 7.691], [1.123, 5.057, 0.135], [8.051, 8.968, 1.594], [10.651, 10.212, 10.504], [3.546, 0.882, 0.139], [2.122, 10.392, 7.555], [7.821, 9.904, 10.26], [5.364, 4.108, 8.707], [2.614, 5.694, 6.757], [8.399, 3.122, 2.407], [1.36, 3.648, 5.062], [8.499, 10.742, 7.042], [1.202, 8.771, 9.333], [5.495, 10.003, 0.677], [1.513, 0.961, 4.132], [7.07, 6.57, 9.572], [0.41, 0.981, 6.709], [0.562, 8.038, 6.948], [8.218, 6.422, 3.145], [3.314, 0.945, 6.159], [9.599, 4.473, 0.176], [9.473, 8.247, 8.885], [0.21, 6.07, 5.257], [0.584, 5.565, 8.444], [7.11, 8.368, 7.506], [1.689, 1.242, 9.35], [7.057, 2.895, 5.474], [0.088, 3.302, 9.912], [6.165, 2.753, 0.705], [6.038, 0.764, 7.444], [9.73, 10.708, 2.839], [11.256, 9.943, 5.434], [2.015, 7.402, 0.458], [4.7, 6.852, 0.061], [5.607, 8.083, 3.34], [1.975, 3.205, 2.577], [7.719, 3.125, 8.083]], "Ta": [[1.752, 11.214, 5.883], [8.414, 6.968, 8.225], [0.631, 8.613, 11.031], [9.001, 4.931, 1.923], [0.448, 2.686, 3.637], [3.614, 10.403, 0.59], [6.44, 3.878, 6.919], [9.392, 7.987, 2.625], [10.909, 5.241, 10.08], [3.049, 5.909, 11.007], [6.621, 10.336, 7.03], [9.05, 10.173, 0.249], [6.382, 2.57, 2.491], [3.819, 8.447, 4.092], [10.785, 7.961, 5.46], [0.359, 2.169, 8.386], [3.538, 4.567, 8.142], [9.353, 1.188, 2.535], [0.839, 4.864, 6.613]]}}, "run_times": ["melt and quench on the learned potential PET-MAD-S 1.6 (with VASP's single points, to correct its pressure), 4 runs (98 atoms): 5,837 to 9,389 s each on 4 vCPUs (AMD EPYC).", "r²SCAN+rVV10 relaxation in VASP, 6 runs (98 to 99 atoms): 537 to 20,572 s each on 16 vCPUs (AMD EPYC, Intel Xeon).", "r²SCAN response to a field in VASP, 4 runs (98 to 99 atoms): 2,999 to 4,716 s each on 16 vCPUs (AMD EPYC).", "r²SCAN+rVV10 force constants in VASP, 4 runs (98 to 99 atoms): 919 to 1,172 s each on 16 vCPUs (AMD EPYC, Intel Xeon).", "r²SCAN+rVV10 elastic constants in VASP, 6 runs (98 to 99 atoms): 1,387 to 2,446 s each on 16 vCPUs (AMD EPYC, Intel Xeon).", "HSE06 levels in VASP, 4 runs (98 to 99 atoms): 301 to 436 s each on 16 vCPUs (AMD EPYC).", "r²SCAN optical spectrum in VASP, 4 runs (98 to 99 atoms): 917 to 1,857 s each on 16 vCPUs (AMD EPYC, Intel Xeon).", "melt and quench on the learned potential PET-MAD-S 1.6, 2 runs (98 to 99 atoms): 5,279 to 5,441 s each on 4 vCPUs (Intel Xeon)."]}